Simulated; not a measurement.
{"formula": "Ca4As2S", "space_group": "I-42d", "property": "orbital make-up of the electronic states", "method": {"name": "r²SCAN, with Löwdin's projections of the states", "program": "our DFT code", "known_error": "In our tests on 61 crystals, our DFT code and VASP agreed within 0.05 eV on a centre and 1 point on a share nine times in ten, but another choice of orbitals often changes a share by 10 to 60% of itself, and typically moves a centre by 0.1 eV, or by 0.3 for an early metal's d and 0.7 for a metal's p."}, "notes": ["Our DFT code projects the states on free atoms' orbitals, made orthogonal by Löwdin's method, and our own script averages over energy, so counts and shares are approximate.", "A shell's centre is the mean energy of the middle 80% of its filled states, over all its element's atoms, and its marks are the means around their 10% and 90% points. Its count includes its share of the bonds, so a formally empty shell has one too.", "Energies are from the valence-band top, and states are counted down to −17 eV. A shell may have gaps between its marks, so its centre is a mean and needn't be a level. Weight in a distant band can pull a mark far out, and the centre too.", "The shares of the highest filled and the lowest empty state are means over any states that are degenerate with them. Those within 0.3 eV can differ, since a flatter band nearby can outweigh that state.", "The rest of the states lies in shells that aren't named, such as most elements' outer s, or in no orbital, as between the atoms. Most metals' empty p shells aren't projected on, so their neighbours' counts and shares take in part of that weight.", "The empty d shell of Ca is projected on for the shares, and not for the counts.", "The d shell of Ca is wide enough to take in part of the neighbours' states, so its weight in the filled states can be too high.", "The remaining notes are on the crystal's structure and ground state.", "The gap in r²SCAN is typically 20 to 30% too narrow, by our tests."], "values": {"filled_shells": {"As 4s": {"electrons_per_atom": 1.8, "centre_eV": -9.49, "lower_mark_eV": -9.8, "upper_mark_eV": -8.9}, "As 4p": {"electrons_per_atom": 5.0, "centre_eV": -1.33, "lower_mark_eV": -2.6, "upper_mark_eV": -0.5}, "S 3p": {"electrons_per_atom": 5.4, "centre_eV": -3.16, "lower_mark_eV": -3.7, "upper_mark_eV": -1.6}}, "shares_within_0.3_eV_of_the_valence_band_top_percent": {"As 4p": 73, "Ca 3d": 18, "S 3p": 5, "the rest": 3}, "shares_within_0.3_eV_of_the_conduction_band_bottom_percent": {"Ca 3d": 83, "As 4p": 2, "S 3p": 1, "the rest": 13}, "shares_of_the_highest_filled_state_percent": {"As 4p": 77, "Ca 3d": 11, "S 3p": 10, "the rest": 2}, "shares_of_the_lowest_empty_state_percent": {"Ca 3d": 81, "As 4s": 2, "As 4p": 1, "the rest": 17}}, "structure": {"cell": {"a": 8.803, "c": 8.877}, "sites": [["Ca", "16e", 0.0694, 0.1849, 0.3102], ["As", "8d", 0.3679, 0.25, 0.125], ["S", "4a", 0, 0, 0]], "relaxed_in": "r²SCAN", "starting_structure": "a calculated one from the Alexandria database"}, "ground_state": {"method": "r²SCAN", "program": "our DFT code", "energy_above_hull_meV_per_atom": 17, "magnetic_order": "none"}, "run_times": {"this_property": ["Our DFT code, r²SCAN single point with density of states, 2 runs (14 atoms, 4×4×4 k-mesh, 9×9×9 k-mesh for the density of states): 32 s each on 16 vCPUs (AMD EPYC).", "Of these, the runs added for the analysis of the shells (methods run: r²SCAN) used 8.5 vCPU-minutes.", "Of these, the runs added for the analysis of the band edges (methods run: r²SCAN) used 8.5 vCPU-minutes.", "A calculation may also rest on runs that weren't added for it."]}}